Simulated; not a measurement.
{"formula": "AgIn3As2Se2", "space_group": "P-4m2", "property": "band gap", "method": {"name": "HSE06, without phonons or spin–orbit coupling, but for the values that name the coupling", "program": "dft", "known_error": "In our tests on 80 compounds of Cu or Ag, HSE06 missed the measured gap by 0.35 eV on average, and was usually too narrow."}, "notes": ["The change that spin–orbit coupling makes to the gap is from HSE06 made self-consistent with it.", "The remaining notes are on the crystal's structure and ground state.", "r²SCAN+rVV10 puts Cu's and Ag's filled d levels too high, so such a compound's gap is typically 0.6 to 1.1 eV too narrow, and can close."], "values": {"band_gap_eV": 0.49, "gap_type": "direct", "valence_top_at": "Γ", "conduction_bottom_at": "Γ", "least_direct_gap_eV": 0.49, "band_gap_with_spin_orbit_eV": 0.4, "least_direct_gap_with_spin_orbit_eV": 0.4}, "structure": {"cell": {"a": 4.267, "c": 12.253}, "sites": [["Ag", "1a", 0, 0, 0], ["In", "1d", 0, 0, 0.5], ["In", "2f", 0.5, 0.5, 0.2507], ["As", "2g", 0, 0.5, 0.375], ["Se", "2g", 0, 0.5, 0.8741]], "relaxed_in": "r²SCAN+rVV10", "starting_structure": "a calculated one, made by putting other elements into a structure from the Materials Project or the Crystallography Open Database and relaxing it with the learned potential PET-OMat"}, "ground_state": {"method": "r²SCAN+rVV10", "program": "dft", "energy_above_hull_meV_per_atom": 11, "band_gap_eV": 0.0, "magnetic_order": "none"}, "run_times": {"this_property": ["HSE06 single point with band energies, 4 runs (8 atoms): from 28 s (50 k-points, bands at 3 k-points) to 66 s (147 k-points, bands at 5 k-points) on 16 vCPUs (AMD EPYC), summing to 3.2 min.", "HSE06 single point, 2 runs (8 atoms): 38 s (50 k-points) and 97 s (147 k-points) on 16 vCPUs (AMD EPYC).", "r²SCAN+SOC single point with band energies (8 atoms, 128 k-points, with a search for the band edges over many further k-points): 41 s on 16 vCPUs (AMD EPYC).", "HSE06+SOC single point (8 atoms, 50 k-points): 98 s on 16 vCPUs (AMD EPYC).", "HSE06+SOC single point with band energies (8 atoms, 50 k-points, bands at 3 k-points): 3.5 min on 32 vCPUs (AMD EPYC).", "r²SCAN single point, 2 runs (8 atoms): 15 s (50 k-points) and 24 s (384 k-points) on 4 vCPUs (AMD EPYC).", "r²SCAN single point with band energies (8 atoms, 196 k-points, bands at 121 k-points): 11 s on 16 vCPUs (AMD EPYC).", "r²SCAN single point with band energies, 2 runs (8 atoms, 196 k-points, bands at 3 k-points): 19 to 20 s each on 4 vCPUs (AMD EPYC).", "Together these used 4.1 vCPU-hours."]}}